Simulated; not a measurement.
{"formula": "SrLaAu2", "space_group": "P4/mmm", "property": "relaxed structure and formation energy", "method": {"name": "r²SCAN", "program": "dft", "known_error": "On alloys and other crystals with few anions or none in our tests, it missed measured formation enthalpies by 0.05 eV per atom and volumes by 1.5% on average. Its competing phases and elements may have used any of our builds. Put on one zero, their energies agreed within 0.13 meV per atom in nine of ten, but about one magnetic run in fifty ended in another state."}, "notes": ["A learned potential took the relaxation's first steps, and DFT finished it. No distortion of lower symmetry was looked for, except any that an order of spins or orbitals brings, so the crystal may be unstable against one.", "The values with spin–orbit coupling rest on a further run, with no atom moved. All the others leave it out.", "The hull is built from a list of measured and predicted phases of these elements, in the same method. Most of those were relaxed by a learned potential and then loosely by DFT, which in a few left the potential's cell as it was.", "In our tests the cohesive energies of 22 transition metals missed by 0.4 eV per atom on average, and a compound carries its elements' errors in proportion.", "The states at the Fermi level are averaged over about 0.1 eV.", "The formation energy is relative to fcc Sr (ferromagnetic in r²SCAN, unlike the real metal; the moments lower that metal by about 8 meV per Sr atom), double hcp La and fcc Au."], "structure": {"cell": {"a": 3.797, "c": 7.633}, "sites": [["Sr", "1a", 0, 0, 0], ["La", "1b", 0, 0, 0.5], ["Au", "2h", 0.5, 0.5, 0.2749]], "relaxed_in": "r²SCAN", "before_relaxation": {"source": "a calculated one from the Alexandria database", "space_group": "P4/mmm", "cell": {"a": 3.824, "c": 7.64}, "sites": [["Sr", "1a", 0, 0, 0], ["La", "1b", 0, 0, 0.5], ["Au", "2h", 0.5, 0.5, 0.2754]]}}, "values": {"formation_energy_eV_per_atom": -0.822, "energy_above_hull_meV_per_atom": 39, "cohesive_energy_eV_per_atom": 3.96, "band_gap_eV": 0.0, "states_at_fermi_level_per_eV_per_atom": 0.78, "unenhanced_sommerfeld_coefficient_mJ_per_K2_per_mol_of_atoms": 1.83, "density_g_per_cm3": 9.36, "volume_Å3_per_atom": 27.51, "magnetic_order": "none", "formation_energy_with_spin_orbit_eV_per_atom": -0.831, "band_gap_with_spin_orbit_eV": 0.0, "states_at_fermi_level_with_spin_orbit_per_eV_per_atom": 0.75, "dimensions_of_bonding": 3, "is_polar": false, "nearest_neighbours_Å": {"La–Au": 3.19, "Sr–Au": 3.41}, "neighbours": {"Sr": "8 Au at 3.41 Å, 4 Sr at 3.80 Å and 2 La at 3.82 Å", "La": "8 Au at 3.19 Å, 4 La at 3.80 Å and 2 Sr at 3.82 Å", "Au": "4 La at 3.19 Å, 4 Sr at 3.41 Å and 1 Au at 3.44 Å"}, "lowest_mixture_of_other_formulas": [{"formula": "LaAu", "space_group": "Cmcm", "share_of_atoms": 0.5, "formation_energy_eV_per_atom": -0.9, "structure_is_from": "the Materials Project"}, {"formula": "SrAu", "space_group": "P2_1/m", "share_of_atoms": 0.5, "formation_energy_eV_per_atom": -0.822, "structure_is_from": "the Materials Project"}], "energy_above_that_mixture_meV_per_atom": 39}, "notes_on_the_results": {"notes": ["Another structure of this formula, one from Alexandria in space group Amm2, lies 16 meV per atom below the crystal. That structure has a formation energy of −0.837 eV per atom and 28.4 Å³ per atom, and is listed with 4 atoms in its primitive cell. On its own mesh of k-points, that structure's gap is zero in r²SCAN.", "No lower state came from starting with parallel or opposed spins."]}, "run_times": {"relaxation_and_ground_state": ["The learned potential PET-MAD, first guess at the structure, which DFT may not use (4 atoms): 7 s on 4 vCPUs (AMD EPYC).", "r²SCAN single point, 12 runs: from 4 s (4 atoms, 72 k-points, spin-polarised) to 20 s (8 atoms, 192 k-points, spin-polarised, light settings) on 4 vCPUs, summing to 1.9 min.", "r²SCAN relaxation (4 atoms, 384 k-points, 5 steps): 13 s on 4 vCPUs (AMD EPYC).", "r²SCAN relaxation (4 atoms, 1,960 k-points, 5 steps): 11 s on 16 vCPUs (AMD EPYC).", "r²SCAN single point with band energies (4 atoms, 384 k-points, bands at 175 k-points): 12 s on 4 vCPUs (Intel Xeon).", "r²SCAN single point with density of states (4 atoms, 1,600 k-points): 18 s on 4 vCPUs (AMD EPYC).", "r²SCAN+SOC single point with density of states (4 atoms, 1,600 k-points): 18 s on 16 vCPUs (AMD EPYC).", "Together these used 19 vCPU-minutes."]}}